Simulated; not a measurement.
{"formula": "YIrZn11", "space_group": "C2/m", "property": "plasma frequency and Fermi velocity", "method": {"name": "r²SCAN", "program": "The DFT code and BoltzTraP2 26.3.1", "known_error": "In our tests on 28 metals, its plasma frequencies missed the measured ones by 13% in the median and were mostly too high, most of all in the magnets Fe and FeSn, at 1.7 and 2.6 times the measured."}, "notes": ["BoltzTraP2 interpolated the bands from 2390 irreducible k-points. The sums over the Fermi surface are at 300 K, without spin–orbit coupling. The plasma frequency is Drude's, unscreened. All electrons are taken to have one mean free path λ, which isn't calculated. Correlations that make electrons heavier are left out."], "structure": {"cell": {"a": 5.088, "b": 12.57, "c": 6.641, "beta": 111.52}, "sites": [["Y", "2a", 0, 0, 0], ["Ir", "2c", 0, 0, 0.5], ["Zn", "2d", 0, 0.5, 0.5], ["Zn", "4e", 0.25, 0.25, 0], ["Zn", "8j", 0.1085, 0.3902, 0.2163], ["Zn", "8j", 0.1581, 0.1753, 0.3555]], "relaxed_in": "r²SCAN", "starting_structure": "a calculated one from the Alexandria database"}, "values": {"plasma_frequency_eV": 4.28, "rms_fermi_velocity_1e5_m_per_s": 5.72, "resistivity_times_mean_free_path_1e-16_ohm_m2": 16.8, "lowest_plasma_frequency_eV": 3.65, "highest_plasma_frequency_eV": 4.88, "resistivity_times_mean_free_path_along_best_axis_1e-16_ohm_m2": 14.0, "resistivity_times_mean_free_path_along_worst_axis_1e-16_ohm_m2": 20.6}, "ground_state": {"method": "r²SCAN", "program": "dft", "energy_above_hull_meV_per_atom": 29, "magnetic_order": "none"}, "notes_on_the_results": {"notes": ["The plasma frequency is 4.88 eV at 8° from a, 4.22 at 8° from the normal to the ab plane and 3.65 along b, with a root mean square of 4.28. On their own k-mesh, these sums have 0.33 states per eV and atom at the Fermi level.", "The resistivity times λ is 14.0 × 10⁻¹⁶ Ω m² at 9° from a, 17.1 at 9° from the normal to the ab plane and 20.6 along b, with a harmonic mean of 16.8."]}, "run_times": {"this_property": ["r²SCAN single point with band energies, 8 runs (13 atoms, 240 k-points): from 18 s (bands at 318 k-points) to 38 s (bands at 1,195 k-points) on 16 vCPUs (AMD EPYC), summing to 3.4 min.", "BoltzTraP2, band interpolation and Boltzmann transport, 4 runs (13 atoms, 6 bands): from 5 s (125 irreducible k-points) to 39 s (2,390 irreducible k-points) on 4 vCPUs (AMD EPYC), summing to 61 s.", "Together these used 59 vCPU-minutes."]}}